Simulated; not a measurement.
{"formula": "Ir2B", "space_group": "P6_3/mmc", "property": "electric field gradients and quadrupole couplings", "method": {"name": "r²SCAN", "program": "dft", "known_error": "In our tests on 74 crystals, 83 quadrupole couplings of various elements lay typically 10% from the measured ones, and within 25% four times in five, though small ones can be far off."}, "notes": ["Spin–orbit coupling is left out, which can move the gradients at and beside Ir. In our tests it moved some heavy elements' by next to nothing, and Bi's in Bi₂Se₃ by over half."], "caution": "Some of these results are doubtful; see the notes after them.", "values": {"sites": null}, "structure": {"cell": {"a": 2.765, "c": 10.727}, "sites": [["Ir", "4f", "1/3", "2/3", 0.6124], ["B", "2c", "1/3", "2/3", 0.25]], "relaxed_in": "r²SCAN", "starting_structure": "a calculated one, made by putting other elements into a structure from the Materials Project or the Crystallography Open Database and relaxing it with the learned potential PET-OMat"}, "ground_state": {"method": "r²SCAN", "program": "dft", "energy_above_hull_meV_per_atom": 47, "magnetic_order": "none"}, "notes_on_the_results": {"notes": ["The gradients are for atoms at rest. Vzz is the tensor's principal value of largest size, in 10²¹ V/m², and η its asymmetry. C_Q is the size of eQVzz/h, for ¹⁹¹Ir, which has spin 3/2 and Q = +816 mb (Stone, IAEA, INDC(NDS)-0833, 2021). None is given as a value, since a gradient at Ir didn't settle.", "The gradient at Ir didn't settle, since its Vzz of about +0.56 changes by 0.97 on a coarser mesh of k-points.", "Vzz at other sites: B −0.67.", "At another element's site that isn't called unsure, a coarser mesh of k-points may change the gradient by up to a quarter, or by 0.04 × 10²¹ V/m² where it is small.", "The remaining notes are on the crystal's structure and ground state.", "Another structure of this formula, one from our own calculations in space group P2_1/m, lies 47 meV per atom below the crystal."]}, "run_times": {"this_property": ["r²SCAN single point with electric field gradients, 2 runs (6 atoms, 800 eV cutoff): 42 s (3,174 k-points) and 53 s (6,728 k-points) on 4 vCPUs (AMD EPYC)."]}}